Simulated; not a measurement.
{"film": "amorphous In–Ga–Zn oxide (In:Ga:Zn = 1:1:2)", "defect": "one added H", "method": "Plane-wave PAW DFT in VASP 6.6.1, with the potentials In_d, Ga_d_GW, Zn, O and H, at 450 eV, in a periodic amorphous cell of about 72 metal atoms, made self-consistent at the one k-point (¼, ¼, ¼). Each run begins with a rough one in PBEsol, which in a charged cell gives a BRMIX warning, as it starts from neutral atoms. Every run is a single point at a structure that r²SCAN relaxed in our DFT code, in a cell that a learned potential had quenched. A defect's structure is a minimum from a search about one site. It needn't be the lowest there, nor its charge the stable one. The cell has one defect for about 100 O, and a uniform background cancels any charge. Its O are matched to the perfect film's by the least movement, which also names any vacant site, and a distance from the defect is from the nearest of that site and its H. r²SCAN and LAK are meta-GGAs, and HSE06 is a screened hybrid. A shift is a core electron's binding energy, as XPS sees it, less its element's mean in the perfect cell. An initial-state shift has no hole, and is that of the depth of r²SCAN's 1s level, for the metals too. A shift with the hole comes from the cost in total energy of taking an electron from one atom's O 1s, In 3d, Ga 2p or Zn 2p shell and out of the cell, while the valence electrons relax, without spin, and the atoms and the other core electrons are held. That cost less the 1s level's depth is set against its mean over eight O, or two atoms of that metal, drawn at random from the perfect cell, and the difference is added to the initial-state shift. A defect's cell is aligned with the perfect one on the levels of the half of the atoms that lie furthest from the defect. The atoms described are any hydroxyl's O, the nearest metal to any H on metal and, where electrons are trapped, the nearby metal or pair of metals whose spheres gain most s electrons in r²SCAN. Beside an H, those must also match the metals that hold the electrons in our DFT code. If that leaves no O or no metal, the most changed one is added, which is that within 4 Å whose 1s level the defect moves most, up or down. In, Ga and Zn count as bonded to O within 2.65, 2.35 and 2.5 Å, and to H within 2.45, 2.2 and 2.25, and H to O within 1.3.", "film's_making": "The film is modelled by 8 cubic, periodic and stoichiometric cells of 162 atoms, with no surface and no hydrogen of their own. A learned potential cooled each from a melt, at 30 K/ps from 1,900 to 700 K, at no pressure. Most compositions were cooled more slowly, but those like this one then tend to crystallise. r²SCAN relaxed the cells to zero pressure, though a cube keeps a shear stress of about 1 GPa, and aged them: it put a vacancy (neutral, and +2) or a proton at each O, or a hydride beside each metal atom, relaxed, undid that and relaxed again, and kept any form that was over 0.04 eV lower with no O–O or metal–metal bond. A wider search can still find lower ones. A sputtered or ALD film isn't made so, and its structure may differ.", "known_errors": "An initial-state shift can have the wrong sign beside a defect: in our first 450 or so defects, r²SCAN's hole added 0.4 to 1.0 eV at a hydroxyl, and took 0.3 to 1.0 eV from a metal with trapped electrons, 0.2 ± 0.1 from a hydride's metal and 0.1 ± 0.2 from an O beside a vacancy. Beside a charged defect that was alone, with no free carriers, the shifts would be roughly 0.2 eV higher for each positive charge and lower for each negative one, which can be 100% of them, and that isn't added. The few drawn atoms leave the zero of the shifts with a hole unsure by about 0.04 eV, or 8% of a shift of 0.5 eV. In five defects' cells, a cutoff of 600 eV or four k-points moved r²SCAN's shifts by at most 0.01 eV, or 2% of their mean size. Between gases, such shifts were within about 5% of those of PySCF with all electrons, though each metal had only two or three gases. No larger cell was tried, and no second code has repeated a film.", "lab_check": "Against hydroxyls' measured O 1s shifts in eight crystalline hydroxides and oxyhydroxides, r²SCAN's were 14% (0.16 eV) off on average, mostly too small, which passes our bar of 25%. LAK's and HSE06's were 12% off. In amorphous InGaZnO₄, ZnGa₂O₄ and ZnAl₂O₄, seven separations of O 1s from a metal's line, less the same in that metal's own oxide, were 92% (0.23 eV) off in r²SCAN, which misses that bar, though the sources themselves scatter by 0.1 to 0.3 eV. The shifts of metal–metal bonds in GaSe and InSe had the right sign and were 33% too small, but are too few for a test. No shift at a vacancy or a hydride was checked.", "series": "XPS shifts: added H atoms in amorphous In–Ga–Zn oxide (In:Ga:Zn = 1:1:2)", "cell": {"name": "cell 8, site 121", "atoms_with_no_defect": "In18 Ga18 Zn36 O90", "side_Å": 12.73, "film's_density_g/cm³": 5.67}, "charge": "−1", "hydrogen_is": "H on metal", "atoms_within_4_Å_of_the_defect_or_described_below,_by_their_numbers_in_this_cell,_xyz_in_Å": "H 162: 0.00 0.00 0.00; Zn 49: -0.12 -0.36 1.67; Ga 30: 1.57 -0.40 -0.63; O 119: 0.86 -2.23 -0.76; O 146: 2.23 1.27 -0.24; Zn 53: -2.03 1.53 0.53; O 121: -1.69 0.58 2.16; O 77: 1.39 0.43 2.63; O 83: -0.75 2.97 0.17; O 114: 0.15 -2.23 2.11; O 105: 2.77 -1.28 0.64; O 129: -2.97 0.57 -0.85; Ga 33: 1.50 -2.64 0.94; O 143: -0.77 1.54 -2.86; In 9: 1.40 3.00 0.46; O 94: 2.44 -0.39 -2.29; O 89: -2.06 -1.50 -2.22; Zn 68: -0.46 -2.73 -2.01; Ga 22: -2.23 0.38 -2.75; Ga 28: -3.24 -1.30 -0.81; O 126: -3.10 -1.93 0.89", "about_this_form": ["This form came from a search for H on metal, which usually isn't the lowest at this charge: in r²SCAN a hydroxyl beside a metal–metal bond is often lower.", "The film doesn't go back once this defect is undone, so its changes include a lasting rearrangement."], "atoms": [{"line": "O 1s of atom 146", "is": "the most changed O within 4 Å", "neighbours_(and_how_many_O_each_metal_has)": "Ga at 1.84 Å (4 O), Zn at 1.95 Å (4 O), In at 2.04 Å (5 O)", "from_the_defect_Å": 2.58, "in_the_perfect_film": "Ga at 1.80 Å (4 O), Zn at 2.02 Å (4 O), In at 2.10 Å (5 O)", "moved_from_there_Å": 1.76, "initial-state_shift_in_r²SCAN_eV": -1.02, "of_which_the_change_from_the_perfect_film_eV": -0.88, "shift_with_the_hole_eV": {"r²SCAN": -0.83, "LAK": -0.85, "HSE06": -0.86}}, {"line": "Zn 2p of atom 49", "is": "the nearest metal to an H on metal", "neighbours": "O at 1.90, 1.95 and 1.96 Å; H at 1.71 Å; nearest metal Ga at 2.85 Å", "from_the_defect_Å": 1.71, "in_the_perfect_film": "O at 1.89, 1.94, 1.98 and 2.02 Å; nearest metal Ga at 2.89 Å", "moved_from_there_Å": 0.19, "initial-state_shift_in_r²SCAN_eV": 0.24, "of_which_the_change_from_the_perfect_film_eV": 0.53, "shift_with_the_hole_eV": {"r²SCAN": -0.17, "LAK": -0.25, "HSE06": -0.21}}], "other_atoms_within_4_Å": {"columns": "the atom (and its neighbours), its distance from the defect in Å, its initial-state shift in r²SCAN, and the change in that from the perfect film, in eV", "rows": ["Ga 30 (4 O and 1 H, was 4 O) 1.74 -0.20 -0.13", "O 119 (Ga2Zn) 2.51 -0.53 -0.36", "Zn 53 (4 O) 2.59 -0.14 0.14", "O 121 (InZn2) 2.81 -0.39 0.16", "O 77 (InGaZn) 3.01 -0.43 0.09", "O 83 (In3Zn) 3.07 -0.05 0.19", "O 114 (Ga2Zn) 3.08 0.09 0.06", "O 105 (Ga2Zn) 3.12 -0.12 -0.25", "O 129 (InGa2Zn) 3.14 0.07 -0.07", "Ga 33 (4 O, was 5 O) 3.18 0.09 -0.18", "O 143 (In2Ga) 3.34 0.09 0.12", "In 9 (5 O) 3.35 -0.18 -0.13", "O 94 (Ga2Zn) 3.37 0.01 -0.56", "O 89 (Ga2Zn) 3.38 0.23 0.01", "Zn 68 (4 O) 3.42 -0.52 -0.08", "Ga 22 (5 O) 3.56 0.09 0.06", "Ga 28 (4 O) 3.58 0.23 -0.01", "O 126 (InGa2) 3.76 0.31 0.08"]}, "initial-state_shifts_in_r²SCAN_of_the_cell's_90_O": {"mean_change_from_the_perfect_film_of_the_12_within_4_Å_eV": -0.12, "greatest_eV": {"here": 0.84, "at_the_same_sites_in_the_perfect_film": 0.78}, "number_over_+0.8_eV": {"here": 2, "at_the_same_sites_in_the_perfect_film": 0}}, "rough_addition_to_the_shifts_beside_the_defect_if_it_were_alone,_with_no_background_or_free_carriers,_as_a_point_charge_in_the_film's_calculated_static_permittivity_eV": -0.23, "mean_seconds_for_one_hole_on_16_vCPUs,_with_the_last_two_starting_from_r²SCAN's_orbitals": {"the start in PBEsol": 194, "r²SCAN": 308, "LAK": 349, "HSE06": 2010}, "run_times": ["r²SCAN ground state, with core levels and field gradients, in VASP, 2 runs (162 to 163 atoms): 594 to 724 s each on 16 vCPUs (AMD EPYC).", "single points with a core hole in r²SCAN, then LAK, then HSE06, in VASP, 2 runs (163 atoms): 2,535 to 3,189 s each on 16 vCPUs (AMD EPYC, Intel Xeon).", "LAK ground state, with core levels and field gradients, in VASP (163 atoms): 1,346 s on 16 vCPUs (AMD EPYC).", "HSE06 ground state, with core levels and field gradients, in VASP (163 atoms): 3,314 s on 16 vCPUs (AMD EPYC)."]}